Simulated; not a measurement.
{"formula": "Sr2CuO2Br2", "space_group": "I4/mmm", "property": "relaxed structure and ground state", "method": {"name": "r²SCAN", "program": "dft", "in_general": "The crystal is relaxed with density functional theory in a plane-wave PAW code, using r²SCAN, a meta-GGA functional, with spin. DFT starts from a learned potential's guess (PET-MAD or PET-OMat) where that lies near the starting structure, and from the starting structure too where the guess goes far. A few collinear magnetic orders are tried wherever a moment survives, and the relaxation keeps the starting symmetry unless such an order lowers it. All this is at 0 K, for perfectly ordered crystals, without zero-point energy, spin–orbit coupling, a Hubbard U or long-range dispersion forces."}, "values": {"volume_Å3_per_atom": 20.32, "density_g_per_cm3": 5.03, "formation_energy_eV_per_atom": -2.193, "cohesive_energy_eV_per_atom": 4.45, "band_gap_eV": 0.56, "least_direct_gap_eV": 1.17, "magnetic_order": "antiferromagnetic", "net_spin_moment_μB_per_formula_unit": 0.0, "largest_atomic_spin_moment_μB": 0.5}, "structure": {"cell": {"a": 3.974, "c": 18.017}, "sites": [["Sr", "4e", 0, 0, 0.4071], ["Cu", "2a", 0, 0, 0], ["O", "4c", 0, 0.5, 0], ["Br", "4e", 0, 0, 0.1725]], "relaxed_in": "r²SCAN", "starting_structure": "a calculated one from the Materials Project", "before_relaxation": {"space_group": "I4/mmm", "cell": {"a": 3.994, "c": 18.932}, "sites": [["Sr", "4e", 0, 0, 0.4101], ["Cu", "2a", 0, 0, 0], ["O", "4c", 0, 0.5, 0], ["Br", "4e", 0, 0, 0.1679]]}}, "notes_on_the_results": {"notes": ["Relaxed Sr₂CuO₂Br₂: space group I4/mmm, 7 atoms in the primitive cell, 20.32 Å³ per atom, 5.03 g/cm³", "Neighbours: Sr has 4 O at 2.60 Å and 4 Br at 3.15 Å [SrO₄Br₄ square antiprism]. Cu has 4 O at 1.99 Å and 2 Br at 3.11 Å [CuO₄Br₂ octahedron, uneven bonds]. O has 2 Cu at 1.99 Å (180° apart) and 4 Sr at 2.60 Å. Br has 1 Cu at 3.11 Å and 4 Sr at 3.15 Å. The shortest Sr–Cu distance is 3.27 Å, Sr–Sr 3.35 Å and Cu–Cu 3.97 Å.", "The strongest bonds, judged by their lengths, form layers, and the shortest contact between those is Br–Br at 3.96 Å.", "Formation energy: −2.193 eV per atom, from fcc Sr (space group Fm-3m, ferromagnetic in r²SCAN, unlike the real metal; the moments lower it by about 8 meV per atom), fcc Cu (space group Fm-3m), O₂ molecules and solid Br₂ (space group Cmce).", "Magnetism: antiferromagnetic, with no net moment. Spins are opposed in all of the Cu–Cu pairs at 3.97 Å and in none at 5.62 Å. The spins form alternating (110) layers, 2.8 Å apart. The pairs that O bridges at over 140° are Cu–O–Cu at 3.97 Å (180°), all opposed. The moments within atomic spheres, whose radii are about 0.4 of each atom's shortest bond and so grow with it, are Cu ±0.50 μB.", "This is the lowest state found from seven collinear starts. On the structure relaxed from parallel spins, rougher runs with fewer k-points give the states these energies in meV per Cu, by the share of Cu–Cu pairs that are opposed: this order (all at 3.97 Å and half at 9.46 Å), −78; none at 3.97 Å and all at 9.46 Å (0.2 μB on Cu), −0.1; parallel (0.1 μB on Cu), 0; no moments, +11.1. With each relaxed and with the full k-points, this state lies 78 meV per Cu below the state without moments. In the list, the states at −0.1, 0 and +11.1 are metals.", "Band gap (r²SCAN): 0.56 eV, indirect. The least direct gap is 1.17 eV. That is in the zone of the magnetic cell, which is twice as large as the crystal's primitive cell and folds its bands."]}, "run_times": {"this_calculation": ["r²SCAN single point, 8 runs: from 3 s (7 atoms, 128 k-points, light settings) to 35 s (7 atoms, 64 k-points, spin-polarised) on 4 vCPUs (AMD EPYC), summing to 2.1 min.", "r²SCAN single point (14 atoms, 100 k-points, spin-polarised, light settings): 60 s on 16 vCPUs (Intel Xeon).", "r²SCAN relaxation, 10 runs (spin-polarised): from 28 s (7 atoms, 256 k-points, 10 steps) to 3.4 min (7 atoms, 675 k-points, 7 steps) on 16 vCPUs, summing to 15 min.", "r²SCAN relaxation, with its SCF unconverged, 7 runs (7 atoms, spin-polarised): from 26 s (400 k-points) to 90 s (675 k-points) on 16 vCPUs, summing to 6.6 min.", "r²SCAN single point with band energies, 2 runs (14 atoms, 128 k-points, spin-polarised): 24 s (bands at 35 k-points) and 26 s (bands at 99 k-points) on 16 vCPUs (AMD EPYC).", "Together these used 6.5 vCPU-hours."]}}